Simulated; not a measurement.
{"formula": "Ba3Zr2MoO9", "space_group": "C2/m", "property": "surface energy and band edges", "of": {"face": "(0 0 1)", "terminations": ["BaO3, with Mo at 1.18 Å beneath it as cut", "Zr, with BaO3 at 1.22 Å and Zr at 2.45 Å beneath it as cut"]}, "method": {"name": "r²SCAN+U (U = 2.7 eV on Mo) on a slab", "program": "dft"}, "notes": ["The cut breaks 20.0 Ba–O (2.95 to 2.96 Å) and 10.0 Zr–O (2.07 to 2.12 Å) bonds per nm², for the two new faces together.", "The slab's two sides differ, so its energy and stress are their means, and any pair of numbers is in the order of the terminations.", "In the slab, the orbitals that have a U started from the crystal's own filling. The free atoms were slightly shaken. The outer ions' other fillings weren't searched, and one may lie lower.", "The slab is bare and stoichiometric. A learned potential (PET-OMat) chose its cut and starting positions, from which r²SCAN+U relaxed it, with its middle held.", "The remaining notes are on the crystal's structure and ground state.", "The gap in r²SCAN+U may be too narrow, but a U on Mo or W can also open a gap in a crystal that is really a metal.", "r²SCAN+U can choose the wrong magnetic order, or give one to a crystal that really has none.", "With a U, an order of the d orbitals can distort a crystal far more than it really does."], "caution": "Some of these results are doubtful; see the notes after them.", "values": {"mean_surface_energy_J_per_m2": null, "ionisation_energy_eV": null, "electron_affinity_eV": null}, "structure": {"cell": {"a": 10.247, "b": 5.866, "c": 7.218, "beta": 90.68}, "sites": [["Ba", "2a", 0, 0, 0], ["Ba", "4i", 0.3328, 0, 0.6645], ["Zr", "4i", 0.3329, 0, 0.1695], ["Mo", "2c", 0, 0, 0.5], ["O", "2b", 0, 0.5, 0], ["O", "4e", 0.25, 0.25, 0], ["O", "4i", 0.169, 0, 0.3353], ["O", "8j", 0.0794, 0.2444, 0.6632]], "relaxed_in": "r²SCAN+U (U = 2.7 eV on Mo)", "starting_structure": "a calculated one from the Alexandria database", "slab": {"atoms": 60, "thickness_A": 14.4, "surface_cell": {"a": 5.87, "b": 10.25, "gamma": 90.0}}}, "ground_state": {"method": "r²SCAN+U", "program": "dft", "energy_above_hull_meV_per_atom": 1, "magnetic_order": "antiferromagnetic"}, "notes_on_the_results": {"notes": ["The slab, or the cell that it's set against, may not have kept the crystal's state of spins and orbitals. So its figures are unreliable, and none is given as a value.", "The remaining notes are on the crystal's structure and ground state.", "The crystal's relaxation began in space group P-3m1 with 15 atoms in the primitive cell, and didn't keep that symmetry."], "on_the_method": {"known_error": "None applies, since it gives no value."}}, "run_times": {"this_property": ["The learned potential PET-OMat, first guess at the structure, which DFT may not use (30 atoms): 11 s on 4 vCPUs (AMD EPYC).", "The learned potential PET-OMat, screening and relaxations of candidate slabs, 4 runs: from 1.8 min (at most 96 atoms, 1 face) to 4.7 min (at most 200 atoms, 6 faces) on 16 vCPUs, summing to 11 min.", "r²SCAN+U single point, 17 runs (spin-polarised): from 23 s (30 atoms, 32 k-points) to 9.0 min (90 atoms, 16 k-points, cell with vacuum) on 16 vCPUs, summing to 44 min.", "r²SCAN+U single point (90 atoms, 60 k-points, spin-polarised, cell with vacuum): 34 min on 32 vCPUs (Intel Xeon).", "r²SCAN+U relaxation in a fixed cell, 10 runs (spin-polarised): from 1.8 min (30 atoms, 32 k-points, 6 steps) to 13 min (90 atoms, 12 k-points, cell with vacuum, 12 steps) on 16 vCPUs (Intel Xeon), summing to 62 min.", "r²SCAN+U single point with band energies, 3 runs (spin-polarised): from 16 s (30 atoms, 24 k-points, bands at 1 k-point) to 9.7 min (90 atoms, 10 k-points, bands at 22 k-points, cell with vacuum) on 16 vCPUs (Intel Xeon), summing to 19 min.", "HSE06 single point with band energies (30 atoms, 24 k-points, bands at 2 k-points, spin-polarised): 4.5 min on 16 vCPUs (Intel Xeon).", "HSE06 single point with band energies (30 atoms, 24 k-points, bands at 2 k-points, spin-polarised): 82 s on 32 vCPUs (Intel Xeon).", "PBEsol+U single point, 2 runs (30 atoms, 9 k-points, spin-polarised): 15 to 22 s each on 4 vCPUs (Intel Xeon).", "PBEsol+U search for the lowest filling of the orbitals (30 atoms, 9 k-points, spin-polarised, light settings): 1.8 min on 4 vCPUs (Intel Xeon).", "HSE06 single point (60 atoms, 6 k-points, spin-polarised, cell with vacuum): 6.6 h on 16 vCPUs (Intel Xeon).", "HSE06 single point (60 atoms, 6 k-points, spin-polarised, cell with vacuum): 2.3 h on 32 vCPUs (Intel Xeon).", "Together these used 237 vCPU-hours.", "These runs were for 3 cuts of its faces together."]}}